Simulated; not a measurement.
{"material": "amorphous Al₀.₉Zn₀.₁O₁.₄₅ on 4H-SiC", "family": "amorphous insulators on GaN and silicon carbide", "design": {"channel": "4H-SiC", "host": "Al", "guest": "Zn", "share": 0.1, "nitrogen": 0}, "what": "one cell of amorphous Al₀.₉Zn₀.₁O₁.₄₅", "formula": "Al46Zn5O74", "method": "Quenched from the melt with the learned potential PET-MAD, which also gave the vibrations, and relaxed with its cell in r²SCAN (our DFT code). The gap with vibrations is from one snapshot, so its difference from the gap at rest is noisy. A gap is at Γ. It passes over one filled level for every 20 anions, and up to as many empty ones that are spread over fewer than ten atoms. Our DFT code is version 0.2.0, and VASP is version 6.6.1, in our patched build r10. PET-MAD gives forces in two ways, as the gradient of its energy and by a quicker direct prediction, which needn't agree with it. This cell was quenched with the gradient, and the glasses in the method's own check against measurements with the direct forces. The optical permittivity is from r²SCAN in VASP.", "check_against_measurements": {"summary": "Barriers for holes were compared with 18 photoemission values from three groups, mostly of simple oxides on GaN. A change of insulator within one group's values was 0.63 eV off, against 1.03 eV for predicting no change, but among the metal oxides alone it was hardly better than predicting no change. Barriers for electrons failed the same check (1.6 eV off, no better than no change), and oxynitrides, the interface's own dipole and the other properties are unchecked.", "properties": {"barrier for holes": {"bar": "missed, with an error in a change of 0.63 eV, where 0.5 was allowed and predicting no change gives 1.03", "least_change_taken_as_resolved": "0.65 eV"}}, "failed": {"barrier for electrons": "an error in a change of 1.63 eV, against a bar of 0.50 and 1.60 for predicting no change"}}, "known_limit": "Against 12 measured cases on GaN and SiC, ten of this method's conduction edges were within about 0.8 eV, as often high as low. MgO's was about 3 eV too low, and that of an oxide of Al and Ti 1.5 eV too high. So a change in the barrier for electrons between insulators was no better than predicting none.", "caveats": ["By our own rule, a cell is partly crystallised if its cations' strongest Bragg peak is over half a perfect crystal's. Glassy ones have 0.15 to 0.4 of it, and some lie between.", "The hybrid's gaps of these glasses can miss those of real films by about 2 eV either way. Silica's is 9.9 eV against a measured 8.9 (Afanas'ev and Stesmans, 2000), and MgO's barriers on GaN are 2.3 eV for holes and 0.1 for electrons, against a measured 1.2 and 2.8 (Supardan and colleagues, 2019)."], "quench_ps": 13.8, "partly_crystallised": false, "density_g_cm3": 3.28, "optical_permittivity_zz": 2.82, "gap_ev": {"r2scan": 3.916, "hse06": 5.032, "dielectric_dependent_pbe0": 6.829, "dielectric_dependent_pbe0_with_vibrations": 6.783}, "cations": {"Al": {"anions_around": 4.565, "median_bond_angstrom": 1.803}, "Zn": {"anions_around": 4.0, "median_bond_angstrom": 1.972}}, "largest_force_left_ev_angstrom": 0.011, "structure_from_learned_potential": {"lattice_angstrom": [[11.188, 0.0, 0.0], [0.0, 11.188, 0.0], [0.0, 0.0, 11.188]], "sites_fractional": [["O", 0.5704, 0.928, 0.8633], ["O", 0.9673, 0.2535, 0.3015], ["O", 0.9893, 0.3957, 0.7288], ["O", 0.5303, 0.5154, 0.1528], ["Al", 0.6586, 0.2378, 0.4121], ["Al", 0.1423, 0.1268, 0.5519], ["Al", 0.942, 0.8323, 0.4563], ["Al", 0.427, 0.435, 0.8169], ["O", 0.2257, 0.8131, 0.1879], ["O", 0.1982, 0.7955, 0.7218], ["Al", 0.5333, 0.6781, 0.9167], ["Al", 0.9012, 0.5957, 0.5513], ["Al", 0.8426, 0.9511, 0.14], ["O", 0.0785, 0.4343, 0.2793], ["O", 0.6848, 0.0191, 0.6278], ["O", 0.0841, 0.1827, 0.9103], ["O", 0.5752, 0.7386, 0.052], ["Al", 0.5698, 0.2861, 0.6932], ["Al", 0.168, 0.6413, 0.5], ["Al", 0.0371, 0.5438, 0.7702], ["O", 0.3532, 0.3245, 0.7063], ["Al", 0.64, 0.9752, 0.9994], ["Al", 0.2935, 0.1765, 0.216], ["Al", 0.9047, 0.3996, 0.3447], ["O", 0.2967, 0.5749, 0.115], ["Al", 0.3243, 0.9437, 0.1509], ["Al", 0.8933, 0.451, 0.9979], ["Al", 0.6743, 0.7271, 0.4293], ["O", 0.7907, 0.3582, 0.9058], ["O", 0.019, 0.6593, 0.4473], ["O", 0.2049, 0.6029, 0.3486], ["O", 0.8516, 0.9586, 0.4124], ["O", 0.7375, 0.2743, 0.6964], ["Al", 0.4475, 0.1882, 0.0048], ["O", 0.4863, 0.5302, 0.9288], ["Zn", 0.3858, 0.904, 0.8722], ["O", 0.4335, 0.6716, 0.3002], ["O", 0.5544, 0.4494, 0.7017], ["Al", 0.0326, 0.8102, 0.7252], ["Zn", 0.1471, 0.5688, 0.0303], ["O", 0.3207, 0.258, 0.347], ["O", 0.0115, 0.9467, 0.0964], ["O", 0.6234, 0.8738, 0.4134], ["Al", 0.6385, 0.5769, 0.6726], ["Al", 0.8087, 0.6658, 0.8904], ["Al", 0.1943, 0.2889, 0.9642], ["Al", 0.2903, 0.4399, 0.6207], ["O", 0.9021, 0.5403, 0.8583], ["Al", 0.2907, 0.6771, 0.2353], ["O", 0.1438, 0.6122, 0.8617], ["O", 0.152, 0.5104, 0.5937], ["O", 0.5881, 0.6481, 0.5387], ["O", 0.3429, 0.5489, 0.7233], ["O", 0.197, 0.1163, 0.7029], ["O", 0.818, 0.7228, 0.4917], ["O", 0.6795, 0.6744, 0.2779], ["O", 0.618, 0.0884, 0.3642], ["O", 0.991, 0.186, 0.6285], ["Al", 0.5515, 0.9936, 0.7167], ["O", 0.8447, 0.0953, 0.2163], ["Al", 0.1582, 0.9731, 0.3727], ["Al", 0.0556, 0.82, 0.1826], ["Al", 0.0486, 0.3285, 0.1637], ["O", 0.786, 0.5234, 0.6503], ["O", 0.6721, 0.9504, 0.1545], ["O", 0.7957, 0.1592, 0.4838], ["O", 0.2963, 0.4109, 0.9316], ["Al", 0.806, 0.2478, 0.1956], ["O", 0.0558, 0.6606, 0.1557], ["O", 0.2308, 0.0356, 0.2516], ["O", 0.5359, 0.3079, 0.8662], ["O", 0.4005, 0.1022, 0.1289], ["O", 0.4166, 0.9163, 0.684], ["O", 0.3673, 0.4529, 0.4821], ["Al", 0.8162, 0.6582, 0.1935], ["O", 0.8726, 0.0793, 0.7795], ["O", 0.6631, 0.6584, 0.8168], ["O", 0.171, 0.2908, 0.5318], ["Al", 0.2889, 0.8695, 0.6075], ["Al", 0.8894, 0.9464, 0.8629], ["O", 0.8889, 0.7914, 0.834], ["O", 0.4877, 0.1385, 0.7189], ["Al", 0.9139, 0.1081, 0.3678], ["O", 0.7982, 0.9665, 0.9839], ["O", 0.1843, 0.2531, 0.1262], ["O", 0.0462, 0.9538, 0.8263], ["O", 0.5528, 0.2699, 0.5321], ["Zn", 0.1255, 0.0147, 0.9849], ["Al", 0.6646, 0.2728, 0.9508], ["Al", 0.576, 0.9566, 0.2783], ["O", 0.0009, 0.8816, 0.592], ["Al", 0.5476, 0.6681, 0.1897], ["Al", 0.4394, 0.3214, 0.4312], ["Al", 0.033, 0.3451, 0.5871], ["Al", 0.2741, 0.6717, 0.7939], ["O", 0.2359, 0.9849, 0.5111], ["O", 0.8952, 0.3535, 0.124], ["O", 0.0587, 0.8569, 0.3421], ["Al", 0.399, 0.4752, 0.0492], ["Al", 0.8129, 0.1405, 0.6464], ["O", 0.4496, 0.8928, 0.2249], ["O", 0.9931, 0.6565, 0.6718], ["Al", 0.708, 0.9998, 0.4687], ["O", 0.4388, 0.3229, 0.0929], ["O", 0.547, 0.3215, 0.3234], ["O", 0.2944, 0.7324, 0.5249], ["Zn", 0.4294, 0.6311, 0.4675], ["O", 0.6791, 0.2929, 0.1086], ["Al", 0.0471, 0.5902, 0.2965], ["Al", 0.826, 0.4031, 0.7544], ["O", 0.7623, 0.3282, 0.3286], ["O", 0.3201, 0.1828, 0.9105], ["O", 0.2812, 0.9454, 0.9958], ["Al", 0.0418, 0.1135, 0.7744], ["O", 0.8773, 0.8033, 0.1963], ["O", 0.8876, 0.5506, 0.2873], ["Al", 0.3357, 0.1752, 0.755], ["Al", 0.5626, 0.3685, 0.1807], ["Zn", 0.2086, 0.3871, 0.3805], ["O", 0.5973, 0.1279, 0.9783], ["O", 0.8142, 0.5987, 0.0438], ["O", 0.0629, 0.4144, 0.0127], ["O", 0.3958, 0.7346, 0.8657], ["O", 0.9378, 0.4342, 0.496], ["O", 0.0608, 0.0864, 0.4224]]}, "structure_after_r2scan": {"lattice_angstrom": [[11.153, -0.091, -0.003], [-0.091, 11.104, 0.163], [-0.003, 0.163, 11.252]], "sites_fractional": [["O", 0.5681, 0.9203, 0.8644], ["O", 0.9672, 0.2551, 0.3044], ["O", 0.9887, 0.3959, 0.7304], ["O", 0.5317, 0.5165, 0.148], ["Al", 0.6567, 0.2375, 0.4139], ["Al", 0.143, 0.1287, 0.5527], ["Al", 0.9435, 0.8342, 0.4556], ["Al", 0.4276, 0.4345, 0.8195], ["O", 0.2263, 0.8166, 0.19], ["O", 0.1984, 0.7948, 0.7185], ["Al", 0.5333, 0.6835, 0.9126], ["Al", 0.9029, 0.5942, 0.5504], ["Al", 0.8433, 0.9514, 0.14], ["O", 0.0795, 0.4364, 0.2759], ["O", 0.6825, 0.0158, 0.6291], ["O", 0.0821, 0.185, 0.9062], ["O", 0.5781, 0.7451, 0.0468], ["Al", 0.5685, 0.2837, 0.6918], ["Al", 0.1694, 0.6417, 0.4981], ["Al", 0.0324, 0.5437, 0.7756], ["O", 0.3556, 0.324, 0.7085], ["Al", 0.6367, 0.9607, 0.0033], ["Al", 0.2996, 0.1856, 0.2096], ["Al", 0.9046, 0.3979, 0.3468], ["O", 0.2962, 0.5778, 0.1137], ["Al", 0.3253, 0.9498, 0.1523], ["Al", 0.8909, 0.4493, 0.9979], ["Al", 0.6767, 0.7242, 0.4258], ["O", 0.7914, 0.351, 0.9072], ["O", 0.0211, 0.6605, 0.4451], ["O", 0.2066, 0.603, 0.3486], ["O", 0.8505, 0.9595, 0.4149], ["O", 0.7351, 0.2703, 0.6991], ["Al", 0.4493, 0.1921, 0.0001], ["O", 0.4867, 0.5328, 0.9277], ["Zn", 0.3811, 0.9033, 0.8726], ["O", 0.4358, 0.6696, 0.2953], ["O", 0.5577, 0.4449, 0.7085], ["Al", 0.0331, 0.8098, 0.7229], ["Zn", 0.1436, 0.5747, 0.0324], ["O", 0.3204, 0.2623, 0.3437], ["O", 0.0117, 0.9499, 0.0929], ["O", 0.6241, 0.8712, 0.4137], ["Al", 0.6398, 0.5758, 0.6722], ["Al", 0.8059, 0.6648, 0.8903], ["Al", 0.192, 0.2895, 0.9631], ["Al", 0.2933, 0.4392, 0.6194], ["O", 0.8955, 0.5386, 0.8575], ["Al", 0.292, 0.6789, 0.2329], ["O", 0.1422, 0.6118, 0.8615], ["O", 0.1537, 0.5068, 0.5903], ["O", 0.5891, 0.6443, 0.5365], ["O", 0.3443, 0.549, 0.7212], ["O", 0.1974, 0.1141, 0.7032], ["O", 0.8198, 0.7212, 0.4891], ["O", 0.6811, 0.6734, 0.2757], ["O", 0.6176, 0.0884, 0.365], ["O", 0.9926, 0.1886, 0.6292], ["Al", 0.551, 0.9918, 0.7201], ["O", 0.8482, 0.0953, 0.2157], ["Al", 0.16, 0.9809, 0.3731], ["Al", 0.0569, 0.825, 0.1843], ["Al", 0.0466, 0.3297, 0.164], ["O", 0.7858, 0.5207, 0.6491], ["O", 0.6751, 0.9488, 0.1588], ["O", 0.7946, 0.1586, 0.4861], ["O", 0.2955, 0.4126, 0.9307], ["Al", 0.8011, 0.2461, 0.1975], ["O", 0.0556, 0.6652, 0.1565], ["O", 0.2333, 0.0421, 0.2507], ["O", 0.5297, 0.3046, 0.8822], ["O", 0.4019, 0.1039, 0.126], ["O", 0.4153, 0.9175, 0.6843], ["O", 0.3708, 0.4543, 0.482], ["Al", 0.8189, 0.6579, 0.1927], ["O", 0.8721, 0.0757, 0.78], ["O", 0.6623, 0.6596, 0.8128], ["O", 0.1755, 0.2928, 0.533], ["Al", 0.2896, 0.8712, 0.6048], ["Al", 0.891, 0.9416, 0.8649], ["O", 0.8918, 0.7876, 0.8306], ["O", 0.4888, 0.1382, 0.7269], ["Al", 0.9144, 0.1089, 0.3695], ["O", 0.7961, 0.9518, 0.984], ["O", 0.1809, 0.2552, 0.1241], ["O", 0.0478, 0.9526, 0.8259], ["O", 0.5506, 0.2684, 0.5328], ["Zn", 0.129, 0.0162, 0.9817], ["Al", 0.6656, 0.264, 0.954], ["Al", 0.5773, 0.9573, 0.2796], ["O", 0.0029, 0.8827, 0.5895], ["Al", 0.5503, 0.6689, 0.1858], ["Al", 0.4383, 0.3229, 0.4307], ["Al", 0.0397, 0.3519, 0.5897], ["Al", 0.2736, 0.6693, 0.7908], ["O", 0.2391, 0.9908, 0.5101], ["O", 0.892, 0.3531, 0.1254], ["O", 0.0592, 0.8641, 0.3414], ["Al", 0.3961, 0.4775, 0.048], ["Al", 0.812, 0.1391, 0.6476], ["O", 0.4505, 0.8946, 0.2246], ["O", 0.9951, 0.654, 0.6698], ["Al", 0.7073, 0.9984, 0.4712], ["O", 0.4279, 0.3226, 0.1006], ["O", 0.547, 0.3242, 0.3245], ["O", 0.2957, 0.7353, 0.5221], ["Zn", 0.4299, 0.6345, 0.464], ["O", 0.6725, 0.2881, 0.1106], ["Al", 0.0477, 0.5915, 0.2971], ["Al", 0.8248, 0.3991, 0.7551], ["O", 0.7617, 0.3265, 0.3282], ["O", 0.3165, 0.183, 0.9119], ["O", 0.2826, 0.9455, 0.997], ["Al", 0.0412, 0.1137, 0.7732], ["O", 0.8796, 0.8041, 0.2007], ["O", 0.8879, 0.5495, 0.2883], ["Al", 0.3345, 0.1732, 0.7583], ["Al", 0.5585, 0.3677, 0.1796], ["Zn", 0.2085, 0.3887, 0.3782], ["O", 0.5982, 0.1179, 0.9793], ["O", 0.8145, 0.5991, 0.044], ["O", 0.0589, 0.4179, 0.0114], ["O", 0.3919, 0.7337, 0.8661], ["O", 0.9387, 0.4339, 0.4963], ["O", 0.0613, 0.0895, 0.4249]]}, "run_times": ["r²SCAN and HSE06 on the channel's crystal in our DFT code (8 atoms): 8 s on 16 vCPUs (Intel Xeon).", "melt and quench of the insulator on the channel with PET-MAD, 10 runs (300 atoms): 976 to 2,185 s each on 16 vCPUs (AMD EPYC).", "r²SCAN relaxation of the stack in our DFT code, 10 runs (396 atoms): 149 to 284 s each on 16 vCPUs (AMD EPYC, Intel Xeon).", "melt, quench and vibrations of the glass with PET-MAD, on its energy's gradient, 6 runs (125 atoms): 4,056 to 4,345 s each on 4 vCPUs (AMD EPYC).", "r²SCAN relaxation of the glass in our DFT code, 6 runs (125 atoms): 143 to 353 s each on 16 vCPUs (AMD EPYC, Intel Xeon).", "levels of the glass in our DFT code, once with HSE06 and twice with dielectric-dependent PBE0, 6 runs (125 atoms): 136 to 232 s each on 16 vCPUs (AMD EPYC, Intel Xeon)."]}